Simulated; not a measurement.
{"formula": "SrAgScS3", "space_group": "P2_1/m", "property": "spin–orbit splittings at the band edges", "method": {"name": "r²SCAN with spin–orbit coupling", "program": "dft", "known_error": "In our tests on 11 semiconductors with no atom heavier than tellurium, r²SCAN's split-off energies were typically 5% under the measured ones (in Carrier and Wei, arXiv:cond-mat/0403409), while its gaps are usually too narrow, and its spin splittings have had only one test against measurement (Sakano et al., arXiv:1205.3005)."}, "notes": ["The bands, and so the gap, were made self-consistent with spin–orbit coupling, with no atom moved.", "The crystal has an inversion, which with time reversal keeps every level twofold, so no band's spins are split.", "Coordinates of k are in the reciprocal axes of the conventional cell.", "The remaining notes are on the crystal's structure and ground state.", "r²SCAN puts Cu's and Ag's filled d levels too high, so such a compound's gap is typically 0.6 to 1.1 eV too narrow, and can close."], "values": {"r²SCAN_gap_without_the_coupling_eV": 0.99, "r²SCAN_gap_with_the_coupling_eV": 0.99, "valence_top_at": "Γ", "conduction_bottom_at": "zone-boundary point k = (0, 0, 0.5)", "valence_spin_splitting_meV": 0, "valence_spin_splitting_coefficient_α_eV_Å": 0, "conduction_spin_splitting_meV": 0, "conduction_spin_splitting_coefficient_α_eV_Å": 0}, "structure": {"cell": {"a": 7.842, "b": 3.927, "c": 8.855, "beta": 106.18}, "sites": [["Ag", "2e", 0.1014, 0.25, 0.091], ["Sr", "2e", 0.2164, 0.25, 0.7491], ["Sc", "2e", 0.6764, 0.25, 0.6573], ["S", "2e", 0.1045, 0.25, 0.3717], ["S", "2e", 0.5519, 0.25, 0.3556], ["S", "2e", 0.7226, 0.25, 0.9664]], "relaxed_in": "r²SCAN", "starting_structure": "a calculated one from the Alexandria database"}, "ground_state": {"method": "r²SCAN", "program": "dft", "energy_above_hull_meV_per_atom": 45, "magnetic_order": "none"}, "notes_on_the_results": {"notes": ["Without the coupling, neither edge is a threefold level that lies clear of the other bands, so no split-off energy is given."]}, "run_times": {"this_property": ["r²SCAN+SOC single point with band energies (12 atoms, 36 k-points, with a search for the band edges over many further k-points): 11 s on 16 vCPUs (AMD EPYC)."]}}